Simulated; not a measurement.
{"formula": "Mg5ZnAl2", "space_group": "Cmcm", "property": "optical response and colour of a metal", "method": {"name": "r²SCAN", "program": "dft", "known_error": "In our tests on 21 metals, its reflectance near 633 nm missed the measured one by 4 percentage points in the median, but by 19 to 28 in copper, TiN and AuAl₂, and in an earlier test by 38 in VN."}, "notes": ["The spectrum is that of independent particles, without local fields or spin–orbit coupling. The free electrons' damping isn't calculated, but taken as 0.1 eV. The transitions between bands are smeared by 0.1 eV, and their lifetimes, which would smooth peaks and dips, are left out.", "A reflectance is a flat surface's at normal incidence, and the colour is that of its mirror reflection in daylight. They and ε are means over polarisations. The film is free-standing and has that mean ε, and the sunlight is AM1.5G. The sphere is far smaller than the wavelength, and a value for a range is a mean over photon energy.", "The lowest plasmon is taken as the first energy at which ε₁ rises through zero with an ε₂ under 2, or under 5 if that zero is sharp. The strongest peak of energy loss can lie far higher. Over 8 eV ε₁ often grazes zero, so the plasmon can be many eV wide, and another zero could have counted. Its energy hasn't been tested against measurement."], "structure": {"cell": {"a": 3.139, "b": 10.597, "c": 19.102}, "sites": [["Mg", "4c", 0, 0.015, 0.25], ["Mg", "8f", 0, 0.1338, 0.0298], ["Mg", "8f", 0, 0.4141, 0.1125], ["Zn", "4c", 0, 0.2959, 0.25], ["Al", "8f", 0, 0.3146, 0.6561]], "relaxed_in": "r²SCAN", "starting_structure": "a calculated one from the Alexandria database"}, "values": {"unscreened_plasma_energy_of_free_electrons_eV": 6.25, "least_unscreened_plasma_energy_over_polarisations_eV": 5.31, "polarisation_of_plasmon_and_onset": "along a", "lowest_plasmon_eV": 12.24, "interband_onset_eV": null, "reflectance_percent": {"450 nm": 89, "550 nm": 89, "633 nm": 89, "650 nm": 89}, "permittivity_at_633_nm": {"ε1": -36, "ε2": 14}, "interband_ε2": {"0.5 eV": 236, "0.75 eV": 114, "1 eV": 71, "1.25 eV": 49, "1.5 eV": 29, "2 eV": 13, "3 eV": 4.1, "5 eV": 0.98}, "plasmonic_quality_−ε1/ε2_at_633_nm": 2.5, "colour_CIELAB": {"L*": 95, "a*": 0, "b*": 0, "C*": 0}, "sunlight_absorbed_by_an_opaque_piece_percent": 11, "daylight_through_a_10_nm_film_percent": 18, "width_of_hyperbolic_range_eV": 0.0, "absorption_of_a_small_sphere_in_water_um2_per_um3": {"400 to 700 nm": 4.7, "700 to 1350 nm": 1.1}, "mean_interband_ε2_from_800_to_2500_nm": 86}, "ground_state": {"method": "r²SCAN", "program": "dft", "energy_above_hull_meV_per_atom": 67, "magnetic_order": "none"}, "notes_on_the_results": {"notes": ["The free electrons' plasma energy is 6.25 eV (6.7 along a, 5.3 along b and 6.6 along c). The plasmon is given for light polarised along a, where the crystal conducts best. With the transitions between bands, the lowest plasmon lies at 12.24 eV, where that polarisation's ε₁ rises through zero and ε₂, with the free electrons' part, is 0.12.", "For light polarised along a, the ε₂ of the transitions between bands is already over 1 at 0.3 eV, the lowest energy that is looked at, so no onset is given. But it falls under 1 higher up. Counting only energies below 5 eV, it stays there longest from 4.53 eV, and that stretch lasts up to 18 eV, as far as is looked. A clear window, in which it stays under 1 just above the plasmon, is looked for only where the plasmon lies under 5 eV.", "At 633 nm, depending on the polarisation, it reflects 91% along a, 87% along b and 89% along c, a contrast of 4 points.", "The absorption of a small sphere of it in water has no strong, clear peak between 0.5 and 5 eV, but rises to 126 μm² per μm³ by 5 eV. The sphere's plasmon needs ε₁ near −3.5 and a small ε₂."]}, "run_times": {"this_property": ["r²SCAN single point with independent-particle optics (16 atoms, 216 k-points, 108-point k-mesh for the optics, 162 bands, k·p interpolation between the k-points): 61 s on 16 vCPUs (AMD EPYC)."]}}